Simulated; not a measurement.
{"title": "B in place of Al, by its depth in AlN(0001)-2×2 with Al adatoms", "sort": "surface segregation", "process": "epitaxy on AlN from the vapour, or its doping, pretreatment or contamination", "equation": "B (deep) + Al (shallow) → B (shallow) + Al (deep)", "surface": "AlN(0001)-2×2 with Al adatoms: the face that ends in Al, with one adatom over a second-layer atom (the T4 site) and one rest atom in each 2×2 unit. It is clean.", "series": [{"series": "surface segregation, as the dopant changes (its sublattice: cation sites; crystal: AlN; face: (0001)-2×2 with metal adatoms; cover: none)", "what_changes": "the dopant", "here": "B"}, {"series": "surface segregation, as the crystal changes (dopant: B; its sublattice: cation sites; face: (0001)-2×2 with metal adatoms; cover: none)", "what_changes": "the crystal", "here": "AlN"}, {"series": "surface segregation, as the face changes (dopant: B; its sublattice: cation sites; crystal: AlN; cover: none)", "what_changes": "the face", "here": "(0001)-2×2 with metal adatoms"}], "method": {"slab": "The slab has 10 atomic layers, and was built at the bulk's r²SCAN+rVV10 lattice constants. Its lowest two layers are held, as is the underside's ending of H on three dangling bonds in four and BF₃ on the fourth. The top's reconstruction and cover were chosen, and weren't tested against others. The dopant was relaxed from the lattice's sites. No other form, such as an interstitial, was searched for. For this record DFT relaxed all but the 45 held atoms of the slab's 144 (Al₆₂B₄N₆₀H₉F₉), in a periodic cell of 10.75 by 10.75 Å at 120° (1.00 nm²) that is 27.5 Å high.", "dft": "Plane-wave PAW DFT in our DFT code, with a cutoff of 570 eV (around which the plane waves fade out), a 2×2 mesh of k-points shifted from Γ by 0.5 and 0.5 of a step, Gaussian smearing of 0.02 eV and a dipole correction. Structures were converged on r²SCAN+rVV10's own forces, to 0.03 eV/Å unless a doubt says otherwise, by our optimiser, in which a learned potential only chooses the next point. Each energy is then a single point with a search for lower electronic states, magnetic ones included. The values in HSE06-D3(BJ), rev-vdW-DF2, RPBE and ωB97M-V are such single points on r²SCAN+rVV10's structures, and not those methods' own minima or saddles. RPBE has no dispersion term, so can put a state that dispersion binds, as it does a large adsorbed molecule, far too high.", "search": "Each slab was relaxed by DFT from the built lattice, with no search for rebuilt forms, so a lower form may exist."}, "known_errors": ["This sort of step missed our check against measurements. Against 6 measured segregation enthalpies on Si(001) and Ge(001), r²SCAN+rVV10 was off by 0.29 eV on average (53% of their mean size), and too low in 4. On the same structures the error was 0.30 eV (53%) in HSE06-D3(BJ), 0.26 eV (47%) in rev-vdW-DF2, 0.28 eV (51%) in RPBE. Of 9 differences over 0.3 eV between those cases, r²SCAN+rVV10 had the right sign in 8, and was off by 0.39 eV (72%) on average. The references are all one laboratory's, from growth that may not have reached equilibrium, and no compound was checked.", "On our structures, mostly of non-metals, VASP's single points repeated 133 of r²SCAN+rVV10's barriers to 0.008 eV on average (1% of their mean size), and 159 reaction energies to 0.012 eV (1%). A finer k-mesh moved such values by under 0.01 eV on average (under 1%), and by 0.17 eV at most.", "Segregation energies can depend more on the k-mesh than that average, where the dopant gives a carrier. A dopant can also give its carrier to the surface's own states, and its energy then needn't have levelled off by the deep reference's layer.", "Energies are electronic ones, extrapolated to no smearing, with no zero-point, thermal or entropy terms and no spin–orbit coupling. They hold for this slab and coverage, and the slab's size wasn't varied for this case."], "values": [{"quantity": "segregation energy to an adatom's place", "definition": "The neutral slab's energy with the B atom there, less that with it in the fifth atomic layer, so it's negative where the shallower site is favoured. There is one B atom to 100 Å² of the face, so neither state is the dilute bulk's. Where a layer has several such sites, the lowest counts.", "eV": {"r²SCAN+rVV10": -1.73, "HSE06-D3(BJ)": -1.69, "rev-vdW-DF2": -1.25, "RPBE": -1.21, "ωB97M-V": -1.8}, "agreement": "The slab's 4 methods with dispersion agree on the sign, and span 0.55 eV, or 32% of r²SCAN+rVV10's value. RPBE, without dispersion, has the same sign as r²SCAN+rVV10."}, {"quantity": "segregation energy to the top atomic layer (a site that bears an adatom)", "definition": "As for the value before, at this site.", "eV": {"r²SCAN+rVV10": -0.56, "HSE06-D3(BJ)": -0.54, "rev-vdW-DF2": -0.6, "RPBE": -0.61, "ωB97M-V": -0.49}, "agreement": "The slab's 4 methods with dispersion agree on the sign, and span 0.11 eV, or 20% of r²SCAN+rVV10's value. RPBE, without dispersion, has the same sign as r²SCAN+rVV10."}, {"quantity": "segregation energy to the top atomic layer (a threefold site)", "definition": "As for the value before, at this site.", "eV": {"r²SCAN+rVV10": -0.84, "HSE06-D3(BJ)": -0.83, "rev-vdW-DF2": -0.86, "RPBE": -0.96, "ωB97M-V": -0.84}, "agreement": "The slab's 4 methods with dispersion agree on the sign, and span 0.03 eV, or 4% of r²SCAN+rVV10's value. RPBE, without dispersion, has the same sign as r²SCAN+rVV10."}, {"quantity": "segregation energy to the third atomic layer", "definition": "As for the value before, at this site.", "eV": {"r²SCAN+rVV10": -0.13, "HSE06-D3(BJ)": -0.15, "rev-vdW-DF2": -0.12, "RPBE": -0.14, "ωB97M-V": -0.16}, "agreement": "The slab's 4 methods with dispersion agree on the sign, and span 0.04 eV, or 31% of r²SCAN+rVV10's value. RPBE, without dispersion, has the same sign as r²SCAN+rVV10."}], "states": {"about": "All of these are r²SCAN+rVV10's, unless a key names another method. An atom's number is its place in the cell, and a bonded neighbour is any atom within about 1.3 times the sum of the covalent radii, which at a saddle can be a mere contact. Bader's charges are left out where their basins were doubtful, and on a slab with covalent bonds between like atoms, where their signs can mislead. Löwdin's are on another scale, and are too positive by the electrons that their orbitals miss, as their mean shows. A slab's gap and edges are those of the whole thin slab at its k-points, surface states and underside included, so they aren't the material's own. Those points omit Γ, so they can overstate even the slab's gap, and serve only to compare states. The dipole is the whole cell's, and is positive where its positive end is on top.", "each": [{"state": "B in an adatom's place", "formula": "Al₆₂B₄N₆₀H₉F₉", "forms_relaxed_by_dft": 1, "bonded_neighbours_Å": {"B143": "Al1 2.09, Al4 2.09, Al6 2.09"}, "loewdin_charges_e": {"B143": -0.6, "mean of all atoms": 0.03}, "gap_eV": {"r²SCAN+rVV10": 1.61, "HSE06-D3(BJ)": 1.99}, "band_edges_from_the_vacuum_eV": {"r²SCAN+rVV10": {"highest_filled": -4.73, "lowest_empty": -3.12}, "HSE06-D3(BJ)": {"highest_filled": -4.88, "lowest_empty": -2.89}}, "dipole_e_Å": 0.42, "positions_Å": "Al1 3.63 0.09 18.66; Al4 6.17 1.55 18.66; Al6 3.63 3.02 18.66; B143 4.48 1.55 19.89"}, {"state": "B in the top atomic layer (a site that bears an adatom)", "formula": "Al₆₂B₄N₆₀H₉F₉", "forms_relaxed_by_dft": 1, "bonded_neighbours_Å": {"B6": "N16 1.57, N20 1.63, N17 1.63, Al143 2.29"}, "loewdin_charges_e": {"B6": 0.16, "mean of all atoms": 0.03}, "gap_eV": {"r²SCAN+rVV10": 1.36, "HSE06-D3(BJ)": 1.71}, "band_edges_from_the_vacuum_eV": {"r²SCAN+rVV10": {"highest_filled": -4.5, "lowest_empty": -3.15}, "HSE06-D3(BJ)": {"highest_filled": -4.64, "lowest_empty": -2.93}}, "dipole_e_Å": 0.48, "positions_Å": "B6 3.59 3.10 18.30; N16 4.34 1.79 17.87; N17 2.00 3.12 17.95; N20 4.36 4.49 17.95; Al143 4.21 2.03 20.23"}, {"state": "B in the top atomic layer (a threefold site)", "formula": "Al₆₂B₄N₆₀H₉F₉", "forms_relaxed_by_dft": 1, "bonded_neighbours_Å": {"B3": "N17 1.54, N15 1.54, N13 1.54"}, "loewdin_charges_e": {"B3": 0.49, "mean of all atoms": 0.03}, "gap_eV": {"r²SCAN+rVV10": 1.33, "HSE06-D3(BJ)": 1.69}, "band_edges_from_the_vacuum_eV": {"r²SCAN+rVV10": {"highest_filled": -4.4, "lowest_empty": -3.06}, "HSE06-D3(BJ)": {"highest_filled": -4.54, "lowest_empty": -2.85}}, "dipole_e_Å": 0.5, "positions_Å": "B3 0.90 1.55 18.09; N13 1.66 0.22 17.99; N15 -0.64 1.55 17.99; N17 1.66 2.88 17.99"}, {"state": "B in the third atomic layer", "formula": "Al₆₂B₄N₆₀H₉F₉", "forms_relaxed_by_dft": 2, "bonded_neighbours_Å": {"B28": "N16 1.55, N42 1.70, N37 1.70, N40 1.70"}, "loewdin_charges_e": {"B28": 0.41, "mean of all atoms": 0.03}, "gap_eV": {"r²SCAN+rVV10": 1.28, "HSE06-D3(BJ)": 1.74}, "band_edges_from_the_vacuum_eV": {"r²SCAN+rVV10": {"highest_filled": -4.37, "lowest_empty": -3.09}, "HSE06-D3(BJ)": {"highest_filled": -4.52, "lowest_empty": -2.78}}, "dipole_e_Å": 0.64, "positions_Å": "N16 4.48 1.55 17.61; B28 4.48 1.55 16.06; N37 3.68 0.16 15.49; N40 6.09 1.55 15.49; N42 3.68 2.94 15.50"}, {"state": "B in the fifth atomic layer", "formula": "Al₆₂B₄N₆₀H₉F₉", "forms_relaxed_by_dft": 2, "bonded_neighbours_Å": {"B54": "N42 1.61, N65 1.69, N68 1.69, N64 1.70"}, "loewdin_charges_e": {"B54": 0.41, "mean of all atoms": 0.03}, "gap_eV": {"r²SCAN+rVV10": 1.5, "HSE06-D3(BJ)": 1.87}, "band_edges_from_the_vacuum_eV": {"r²SCAN+rVV10": {"highest_filled": -4.47, "lowest_empty": -2.97}, "HSE06-D3(BJ)": {"highest_filled": -4.62, "lowest_empty": -2.74}}, "dipole_e_Å": 0.53, "positions_Å": "N42 3.58 3.11 15.21; B54 3.58 3.11 13.59; N64 4.38 1.72 13.02; N65 1.99 3.10 13.02; N68 4.38 4.48 13.02"}]}, "run_times": ["r²SCAN+rVV10 relaxation in our DFT code, with the learned potential PET-MAD choosing the steps, 7 runs (144 atoms): 83 to 278 s each on 16 vCPUs (AMD EPYC, Intel Xeon).", "r²SCAN+rVV10 single point in our DFT code, with a search for lower electronic states, 7 runs (144 atoms): 151 to 599 s each on 16 vCPUs (AMD EPYC, Intel Xeon).", "rev-vdW-DF2 single point in our DFT code, with a search for lower electronic states, 5 runs (144 atoms): 90 to 152 s each on 16 vCPUs (AMD EPYC, Intel Xeon).", "RPBE single point in our DFT code, with a search for lower electronic states, 5 runs (144 atoms): 63 to 88 s each on 16 vCPUs (AMD EPYC).", "HSE06-D3(BJ) single point in our DFT code, with a search for lower electronic states, 5 runs (144 atoms): 507 to 1,509 s each on 16 vCPUs (AMD EPYC, Intel Xeon, Intel Xeon 6975P-C).", "ωB97M-V single point in our DFT code, with a search for lower electronic states, 5 runs (144 atoms): 2,059 to 4,594 s each on 16 vCPUs (AMD EPYC, Intel Xeon)."]}